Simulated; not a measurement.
{"formula": "Al2SbAs", "space_group": "P-4m2", "property": "point defect", "of": {"defect": "C on As's site"}, "method": {"name": "HSE06 supercell at one k-point, with the atoms relaxed from where r²SCAN+rVV10 left them after a search in PBEsol, and corrected for its size, with r²SCAN+rVV10's changes of energy in a larger supercell of 96 atoms", "program": "VASP 6.6.1, with our DFT code for the band gap and the permittivities, and pydefect 0.10.1 for the correction", "known_error": "Only two deep acceptors' levels were checked, which were 0.06 and 0.13 eV deeper than measured; those tests had no larger supercell and no relaxation in the hybrid."}, "notes": ["Charges from +1 to −1 were calculated, in a supercell of 48 atoms whose images lie 11.1 Å apart. There, at one mean-value k-point, away from Γ, VASP relaxed nine defect structures with PBEsol, and then, with r²SCAN+rVV10, the best at each charge that the defect held. A relaxation stops, often at its first step in the second functional, once it is predicted to gain under 4 meV more in the first or 8 meV in the second, and that gain is counted. One that runs out of steps may have up to 50 meV left. The size correction (after Kumagai and Oba) uses a static permittivity of 11.0 to 11.2 by axis.", "Only the nearest neighbours are listed, so longer bonds may be left out.", "The remaining notes are on the crystal's structure and ground state.", "Without spin–orbit coupling, a narrow gap in r²SCAN+rVV10 of a compound of Sb, Te, Hg or Tl can be too wide as well as too narrow.", "With spin–orbit coupling a gap in r²SCAN+rVV10 is usually too narrow, so it needn't be nearer the real one than the gap without."], "caution": "Some of these results are doubtful; see the notes after them.", "structure": {"cell": {"a": 4.177, "c": 5.92}, "sites": [["Al", "2g", 0, 0.5, 0.2692], ["Sb", "1a", 0, 0, 0], ["As", "1c", 0.5, 0.5, 0.5]], "relaxed_in": "r²SCAN+rVV10", "starting_structure": "an ordered model of a disordered alloy, made by putting other elements into a structure from the Materials Project or the Crystallography Open Database and relaxing it with the learned potential PET-OMat"}, "values": {"host_band_gap_eV": 1.39, "stable_charges": [0, -1], "transition_levels": [{"charges": "0/-1", "above_valence_band_eV": null, "below_conduction_band_eV": null}]}, "ground_state": {"method": "r²SCAN+rVV10", "program": "our DFT code", "energy_above_hull_meV_per_atom": 37, "magnetic_order": "none"}, "repeats": [{"of": "the study of a defect in HSE06", "report": ["Where the record gives no value, any figure that this repeat has for it isn't a value either.", "Our DFT code repeated one HSE06 run for each charge that counts, on the structure that was picked from VASP's runs, with its own PAW files. Counting from the valence-band top, it has (0/−1) at 0.07 eV (0.07 eV). VASP's values are in brackets. The relaxations, the gap, the step from the supercell's k-point to the true valence-band top and the permittivity weren't repeated. Our DFT code's orbitals weren't examined, so VASP's runs decide which states count. The larger supercell wasn't repeated, so our DFT code's energies are the first one's, with the changes that VASP found in the larger.", "VASP finds no donor level, and the states that our DFT code repeated give none."], "run_times": {"this_calculation": ["Our DFT code, HSE06 single point, 4 runs (48 atoms, 1 k-point): from 45 s (charged cell) to 96 s (spin-polarised) on 16 vCPUs, summing to 3.9 min.", "pydefect, finite-size charge corrections, 2 runs: 2 s each on 4 vCPUs (AMD EPYC).", "Our DFT code, r²SCAN+rVV10 single point with band energies (4 atoms, 245 k-points, bands at 26 k-points): 8 s on 4 vCPUs (AMD EPYC).", "Together these used 63 vCPU-minutes."]}}], "notes_on_the_results": {"notes": ["VASP then relaxed the perfect cell and four of the defect's structures in HSE06, on the same lattice but without dispersion forces. The perfect cell's atoms moved by up to 0.02 Å, which gained 0.01 eV, and the defect's structures were given the same moves beforehand. The valence-band top is the perfect cell's highest level, moved by r²SCAN's step from its k-point to the true top. The gap of 1.39 eV is HSE06's by our DFT code on r²SCAN's structure, plus the 0.06 eV by which relaxing widened it at the cell's k-point. These values leave out spin–orbit coupling, which narrows the ground state's gap by 0.17 eV.", "A carrier that is widely spread in r²SCAN isn't shown to be localised in the hybrid. In so small a cell its exchange with itself and the size correction then make its level too deep, so that isn't settled. In our tests such acceptors came out 0.15 to 0.35 eV deeper than measured.", "With r²SCAN+rVV10, VASP also relaxed the states that are stable or nearly so in a larger supercell, of 96 atoms whose images lie 14.5 Å apart, and corrected them likewise. That changed their energies by −0.08 eV at −1. HSE06 wasn't run in that cell, and its energies at those charges are given the same changes.", "As the Fermi level rises through the gap, the defect's charge goes from 0 to −1. (0/−1) isn't settled, and came out 0.07 eV above the valence-band top and 1.32 eV below the conduction-band bottom. No positive state was found to be stable in the gap.", "Counting from the valence-band top, the study from r²SCAN+rVV10's energies, in HSE06's gap of 1.33 eV on r²SCAN's structure, has (0/−1) shallow, about 0.049 eV from the valence-band top by a hydrogen-like model.", "At a charge of −1, it has 4 Al at 2.04 Å, where As had 4 Al at 2.50 Å. At a charge of 0, with one unpaired electron and 74% of the atoms' spin on four Sb, it has 4 Al at 2.04 Å, where As had 4 Al at 2.50 Å.", "The defect's own relaxation in HSE06 gained 0.02 eV at +1, 0.04 eV at 0 and 0.01 eV at −1."]}, "run_times": {"this_property": ["Our DFT code, r²SCAN single point, 2 runs (4 atoms): 5 s (96 k-points) and 9 s (392 k-points) on 4 vCPUs (AMD EPYC).", "Our DFT code, r²SCAN single point with band energies, 3 runs (4 atoms): from 5 s (96 k-points, bands at 78 k-points) to 5 s (245 k-points, bands at 4 k-points) on 4 vCPUs (AMD EPYC), summing to 15 s.", "Our DFT code, HSE06 single point with band energies (4 atoms, 245 k-points, bands at 4 k-points): 29 s on 16 vCPUs (AMD EPYC).", "Our DFT code, r²SCAN DFPT Γ-point phonons, permittivity and Born charges with their ground state (4 atoms, 216 k-points, 1,000-point k-mesh for the density and further k-points of its own for the field's response): 54 s on 4 vCPUs (AMD EPYC).", "pydefect, finite-size charge corrections, 11 runs: 2 s each on 4 vCPUs, summing to 22 s.", "Its runs, timed or not, include those on the perfect crystal, and the semilocal search for the defect's structures."]}}